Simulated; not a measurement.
{"formula": "Ca2Pd3AuAl4", "space_group": "P-4m2", "property": "Bader charges", "method": {"name": "r²SCAN, with Bader's analysis of the density", "program": "our DFT code", "known_error": "In our tests on over 100 crystals, our DFT code's and VASP's mean charges of an element differed by 0.01 e in the median, and by about 0.3 e at most, in perchlorates, where our DFT code's match a calculation with all the electrons."}, "notes": ["Sites are numbered by element in the order of the structure's list, and are given only where an element's atoms differ by 0.05 e or more.", "A Bader charge is not an oxidation state: in a salt it's usually smaller, and in an alloy it also counts how the atoms share the space.", "Our own script averages the atoms' charges, and gives any maximum of the density on a bond between two like atoms of a non-metal or metalloid to those atoms.", "Electrons between the atoms, as in an electride, count as an atom's unless the density has a maximum there.", "The values leave out spin–orbit coupling."], "structure": {"cell": {"a": 4.391, "c": 9.985}, "sites": [["Ca", "2g", 0, 0.5, 0.2461], ["Pd", "1a", 0, 0, 0], ["Pd", "2g", 0, 0.5, 0.6265], ["Au", "1b", 0.5, 0.5, 0], ["Al", "1c", 0.5, 0.5, 0.5], ["Al", "1d", 0, 0, 0.5], ["Al", "2g", 0, 0.5, 0.8731]], "relaxed_in": "r²SCAN", "starting_structure": "a calculated one from the Alexandria database"}, "values": {"mean_charges_e": {"Ca": 1.44, "Pd": -2.32, "Au": -1.98, "Al": 1.52}, "charges_of_unlike_sites_e": {"Pd1": -1.55, "Pd2": -2.71, "Al1": 1.45, "Al2": 1.45, "Al3": 1.59}, "mean_basin_volumes_Å3": {"Ca": 14.1, "Pd": 31.6, "Au": 29.9, "Al": 10.0}}, "ground_state": {"method": "r²SCAN", "program": "our DFT code", "energy_above_hull_meV_per_atom": 80, "magnetic_order": "none"}, "run_times": {"this_property": ["Our DFT code, r²SCAN single point with Bader charges (10 atoms, 486 k-points): 59 s on 4 vCPUs (AMD EPYC)."]}}